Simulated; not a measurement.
{"formula": "C14H12O5", "space_group": "P-1", "property": "Bader charges", "method": {"name": "r²SCAN+rVV10, with Bader's analysis of the density", "program": "our DFT code", "known_error": "In our tests on over 100 crystals, our DFT code's and VASP's mean charges of an element differed by 0.01 e in the median, and by about 0.3 e at most, in perchlorates, where our DFT code's match a calculation with all the electrons."}, "notes": ["Sites are numbered by element in the order of the structure's list, and are given only where an element's atoms differ by 0.05 e or more.", "A Bader charge is not an oxidation state: in a salt it's usually smaller, and in an alloy it also counts how the atoms share the space.", "Our own script averages the atoms' charges, and gives any maximum of the density on a bond between two like atoms of a non-metal or metalloid to those atoms.", "The remaining notes are on the crystal's structure and ground state.", "In a crystal of molecules, the gap in r²SCAN+rVV10 was typically 35 to 45% narrower than by G₀W₀ in our tests."], "structure": {"cell": {"a": 8.105, "b": 8.142, "c": 9.18, "alpha": 88.22, "beta": 97.92, "gamma": 110.49}, "sites": [["C", "2i", 0.0205, 0.1816, 0.1738], ["C", "2i", 0.0262, 0.818, 0.6744], ["C", "2i", 0.0328, 0.3056, 0.5758], ["C", "2i", 0.0786, 0.3065, 0.4339], ["C", "2i", 0.1002, 0.4441, 0.83], ["C", "2i", 0.1236, 0.8247, 0.3914], ["C", "2i", 0.1473, 0.4403, 0.6794], ["C", "2i", 0.1795, 0.9447, 0.6347], ["C", "2i", 0.2104, 0.2141, 0.155], ["C", "2i", 0.2298, 0.9491, 0.4956], ["C", "2i", 0.2946, 0.562, 0.6365], ["C", "2i", 0.3386, 0.5643, 0.4905], ["C", "2i", 0.4421, 0.0903, 0.7918], ["C", "2i", 0.471, 0.7553, 0.1065], ["H", "2i", 0.0302, 0.5423, 0.1752], ["H", "2i", 0.0887, 0.3209, 0.8858], ["H", "2i", 0.1628, 0.8292, 0.2827], ["H", "2i", 0.2107, 0.1282, 0.0664], ["H", "2i", 0.1976, 0.5536, 0.8949], ["H", "2i", 0.2885, 0.1926, 0.255], ["H", "2i", 0.2721, 0.3506, 0.1238], ["H", "2i", 0.3501, 0.0511, 0.4713], ["H", "2i", 0.3289, 0.7074, 0.1126], ["H", "2i", 0.3823, 0.6688, 0.7087], ["H", "2i", 0.5271, 0.6529, 0.1334], ["H", "2i", 0.5094, 0.2, 1.0056], ["O", "2i", 0.0959, 0.849, 0.9316], ["O", "2i", 0.2233, 0.4338, 0.393], ["O", "2i", 0.2749, 0.08, 0.7339], ["O", "2i", 0.4643, 0.6697, 0.4412], ["O", "2i", 0.4946, 0.0177, 0.2337]], "relaxed_in": "r²SCAN+rVV10", "starting_structure": "a measured one from the Crystallography Open Database"}, "values": {"mean_charges_e": {"C": 0.37, "H": 0.07, "O": -1.2}, "charges_of_unlike_sites_e": {"C1": 1.05, "C2": 0.01, "C3": 0.03, "C4": 0.52, "C5": -0.03, "C6": -0.02, "C7": -0.01, "C8": 0.49, "C9": -0.06, "C10": 0.03, "C11": 0.01, "C12": 1.5, "C13": 1.63, "C14": -0.02, "H1": 0.04, "H2": 0.07, "H3": 0.09, "H4": 0.08, "H5": 0.04, "H6": 0.06, "H7": 0.05, "H8": 0.14, "H9": 0.06, "H10": 0.11, "H11": 0.05, "H12": 0.08, "O1": -1.18, "O2": -1.16, "O3": -1.17, "O4": -1.23, "O5": -1.24}, "mean_basin_volumes_Å3": {"C": 8.7, "H": 6.4, "O": 16.0}}, "ground_state": {"method": "r²SCAN+rVV10", "program": "our DFT code", "energy_above_hull_meV_per_atom": 216, "magnetic_order": "none"}, "notes_on_the_results": {"notes": ["The remaining notes are on the crystal's structure and ground state.", "Its volume ends 9% smaller than in the measured structure from which it began. The calculation leaves out thermal and zero-point expansion."]}, "run_times": {"this_property": ["Our DFT code, r²SCAN+rVV10 single point with Bader charges (62 atoms, 72 k-points): 36 s on 16 vCPUs (AMD EPYC)."]}}